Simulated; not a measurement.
{"material": "amorphous SiO₂/largely crystalline HfO₂ with an oxide layer of 75% Nd and 25% In", "family": "dipole layers between amorphous silica and largely crystalline hafnia", "design": {"dopant": "In", "codopant": "Nd", "share": 75}, "added_cations_1e14_per_cm2": {"In": 1.81, "Nd": 5.44}, "method": "Learned potentials made this structure. NEP89 quenched the two films, and PET-MAD relaxed them, and then, with every mass set to 25 u, melted the middle of the stack at 5000 K, held it at 3200 K for 4.5 ps, cooled it to 1400 K in 9 ps and then to 100 K, and relaxed it. r²SCAN in our DFT code at 500 eV (PAW, Γ point, dipole correction) then relaxed it for up to 12 steps, towards 0.12 eV/Å. Atoms tagged 0 stayed where the potentials put them, and those tagged 2 moved as one body. The undoped stacks' and crystalline oxides' values were calculated beforehand in our DFT code, with the same PAW files. A threshold shift is the vacuum step of a blank, which is the same stack with a layer of HfO₂, less this stack's. The learned potential is poor for open 4f shells, so it melted La in place of Nd, and only the DFT relaxation tells the two apart. There Nd is trivalent, with its 4f electrons held in the core, so their levels are left out of the gap.", "check_against_measurements": "This method missed its check: for six elements, differences between mean shifts were 0.32 V off, where 0.25 was allowed and predicting no change gives 0.44. That supports a large change's direction, and not its size. The other quantities are unchecked. No measured shift was compared for In. No measured shift was compared for Nd.", "limits": "There is no silicon channel, gate metal or fixed charge, and the layer was put at the interface by hand. The potentials have no explicit long-range electrostatics. PET-MAD's energies favour large dipoles more than r²SCAN's do, so it probably exaggerates differences between layers. The slab's free faces can set its gap. The melt's height is fixed by an assumed volume for each oxide, which the added thickness mostly repeats.", "note": "This is one small glass. Its step scatters from glass to glass by 0.6 to 1.2 V, depending on the layer, so only the mean of many is a prediction. A state's shares are as our DFT code divides it among the atoms, and another division would give other shares.", "caution": "Some of these results are doubtful; see the notes after them.", "zero_of_the_shifts": "The blank only adds HfO₂ to HfO₂, which should shift nothing, yet its vacuum step lies 0.26 ± 0.05 V from that of the stack with no layer, for an unknown cause. So the zero of these shifts is unsure by about that much, and those from the blank were mostly more negative than the measured ones.", "threshold_shift_of_all_cells_V": {"mean": -0.506, "standard_error": 0.07, "cells": 128, "mean_from_the_stack_with_no_layer": -0.242}, "r2SCAN": {"vacuum_step_hafnia_less_silica_eV": 0.155, "slab_gap_eV": 3.455, "highest_filled_state_shares": {"O": 0.95, "Si": 0.0, "Hf": 0.05, "Nd": 0.0, "In": 0.0}, "lowest_empty_state_shares": {"O": 0.58, "Si": 0.06, "Hf": 0.02, "Nd": 0.09, "In": 0.25}, "threshold_shift_V": -2.54, "largest_force_left_eV_per_angstrom": 0.1, "dopants": {"In": {"effective_coordination_number": 4.32, "oxygen_bond_angstrom": 2.098, "share_of_its_oxygens_on_Si": 0.33, "share_of_its_oxygens_on_Hf": 0.33}, "Nd": {"effective_coordination_number": 5.04, "oxygen_bond_angstrom": 2.37, "share_of_its_oxygens_on_Si": 0.38, "share_of_its_oxygens_on_Hf": 0.73}}, "Si_O_Si_bridges": 42, "oxygens_on_one_Si": 12, "O_O_bonds": 0}, "structure_from_the_learned_potentials": {"cell_angstrom": [10.5, 10.5, 30.0], "elements": "O Si Si Si O O O Si O O O Si Si O Si O Si Si Si O Si O O Si O O O Si Si O O O O O Si O O Si O O Si O O O O Si O O Si O O O O Si O Si O O O Si Si O O Si O O O O O O O O Hf O O Hf O O O O Hf O O Hf Hf O Hf O O O Hf O Hf O O O O O Hf O Hf O O O Hf O O Hf O O Hf Hf O O Hf O O O O Hf Hf O O O O Hf O Hf O O Hf O O O Hf O O O Hf O Hf O O Hf O O Nd O O O Nd In O Nd O O O In Nd O O O Nd Nd", "tags": "11100011111001000110111001011001110001011000001100101011000001110010000121212211121221122211111221212111221211112122221122111122221211222222112111111111111111111111", "positions_angstrom": [[3.339, 4.537, 12.558], [3.768, 3.288, 11.694], [6.358, 7.447, 9.469], [1.159, 3.825, 6.271], [6.919, 7.622, 6.287], [6.469, 1.469, 6.508], [10.038, 4.191, 10.219], [8.801, 3.592, 11.093], [7.831, 10.483, 14.906], [7.676, 0.555, 11.514], [2.385, 1.065, 16.34], [8.874, 3.632, 6.596], [10.361, 4.846, 8.772], [2.607, 0.521, 13.578], [3.841, 4.795, 6.075], [1.033, 4.197, 7.858], [7.846, 0.888, 7.186], [7.153, 1.288, 10.116], [4.72, 10.032, 10.138], [4.77, 3.497, 5.676], [7.774, 6.342, 11.992], [9.914, 0.797, 10.374], [1.875, 6.539, 13.749], [8.081, 8.376, 7.17], [1.217, 0.791, 8.508], [8.098, 4.722, 11.994], [1.856, 8.238, 7.689], [0.528, 7.891, 16.192], [0.586, 10.432, 9.718], [8.982, 2.022, 6.89], [10.392, 9.069, 9.14], [5.72, 4.246, 14.547], [5.516, 8.634, 10.216], [9.086, 7.253, 11.851], [2.26, 1.358, 7.405], [3.602, 4.779, 7.674], [3.718, 9.927, 8.898], [9.277, 0.913, 11.845], [2.317, 4.683, 5.482], [7.629, 2.834, 10.237], [4.922, 2.881, 14.246], [7.567, 8.204, 8.73], [1.594, 2.268, 6.256], [10.159, 4.002, 5.645], [4.715, 6.122, 5.753], [6.066, 3.047, 6.559], [7.013, 6.43, 13.425], [5.584, 0.901, 10.046], [0.318, 7.854, 8.164], [0.245, 6.421, 8.938], [1.587, 10.2, 11.005], [8.157, 9.908, 6.629], [5.43, 1.595, 15.072], [4.162, 3.597, 8.616], [9.364, 2.515, 12.16], [2.256, 1.565, 14.826], [7.372, 3.883, 6.035], [3.384, 2.216, 8.217], [7.768, 0.681, 8.771], [3.17, 9.232, 7.522], [5.41, 7.195, 6.763], [4.194, 3.805, 10.206], [6.788, 6.507, 10.696], [2.638, 0.522, 11.945], [5.585, 6.609, 8.278], [2.811, 0.039, 6.629], [4.029, 10.189, 11.615], [9.612, 7.793, 7.043], [8.996, 4.578, 7.919], [4.389, 8.449, 6.831], [5.712, 3.369, 8.131], [0.818, 2.241, 14.538], [4.223, 0.036, 24.089], [4.259, 6.179, 15.994], [5.695, 0.037, 22.704], [2.873, 10.435, 20.42], [2.93, 8.793, 24.461], [8.216, 7.035, 22.51], [7.351, 10.361, 18.724], [6.926, 8.84, 20.869], [7.885, 4.776, 14.635], [8.219, 3.536, 22.511], [9.708, 6.556, 19.235], [4.223, 3.536, 24.092], [6.807, 5.289, 22.995], [1.89, 7.078, 18.859], [0.745, 1.596, 17.995], [5.69, 7.037, 22.702], [0.124, 1.786, 24.512], [0.124, 8.788, 24.514], [5.615, 9.101, 19.226], [9.894, 1.227, 19.452], [9.417, 1.304, 14.817], [9.934, 0.806, 16.637], [4.155, 5.136, 19.88], [2.97, 0.037, 22.503], [5.371, 8.785, 24.517], [1.701, 8.737, 20.919], [9.475, 3.536, 24.092], [5.337, 9.662, 17.148], [1.557, 5.291, 22.99], [2.072, 1.782, 20.92], [1.736, 5.237, 20.855], [4.18, 8.746, 20.639], [1.56, 1.788, 22.988], [0.439, 7.04, 22.699], [4.837, 8.582, 14.441], [6.81, 1.786, 22.997], [7.124, 1.702, 20.886], [1.987, 8.491, 16.066], [9.654, 5.109, 17.767], [7.216, 3.536, 20.106], [5.695, 3.537, 22.705], [4.44, 7.512, 18.517], [1.559, 8.789, 22.987], [0.444, 0.038, 22.698], [0.122, 5.288, 24.514], [5.368, 5.288, 24.518], [7.017, 5.444, 20.779], [2.797, 3.685, 20.34], [9.473, 7.037, 24.091], [8.221, 0.03, 22.511], [7.069, 7.524, 18.602], [9.421, 8.876, 20.364], [8.015, 5.354, 16.539], [8.459, 0.205, 20.332], [2.968, 3.539, 22.507], [9.478, 0.034, 24.091], [8.182, 5.289, 24.465], [8.184, 1.789, 24.466], [0.553, 8.428, 19.242], [2.928, 5.293, 24.461], [1.606, 10.278, 18.816], [8.288, 2.885, 14.802], [6.809, 8.787, 22.995], [2.964, 7.046, 22.505], [0.443, 3.539, 22.699], [2.932, 1.79, 24.46], [4.22, 7.039, 24.09], [5.372, 1.786, 24.517], [3.204, 6.941, 20.271], [5.91, 3.35, 18.624], [8.182, 8.786, 24.468], [8.12, 7.194, 20.323], [2.687, 2.062, 11.444], [4.541, 0.439, 19.437], [8.055, 9.288, 16.809], [9.868, 0.192, 13.105], [0.452, 6.273, 16.527], [10.204, 8.614, 17.425], [4.566, 1.579, 17.491], [10.471, 7.103, 13.326], [8.735, 3.914, 19.046], [4.369, 6.38, 13.715], [10.002, 8.234, 14.972], [9.756, 5.241, 14.147], [2.572, 2.726, 18.56], [3.939, 8.257, 16.436], [5.923, 10.304, 13.686], [3.311, 2.896, 14.734], [0.307, 3.564, 17.216], [4.95, 2.507, 12.62], [1.353, 4.648, 15.037], [5.593, 5.623, 17.851]]}, "structure_after_r2SCAN": {"cell_angstrom": [10.5, 10.5, 30.0], "elements": "O Si Si Si O O O Si O O O Si Si O Si O Si Si Si O Si O O Si O O O Si Si O O O O O Si O O Si O O Si O O O O Si O O Si O O O O Si O Si O O O Si Si O O Si O O O O O O O O Hf O O Hf O O O O Hf O O Hf Hf O Hf O O O Hf O Hf O O O O O Hf O Hf O O O Hf O O Hf O O Hf Hf O O Hf O O O O Hf Hf O O O O Hf O Hf O O Hf O O O Hf O O O Hf O Hf O O Hf O O Nd O O O Nd In O Nd O O O In Nd O O O Nd Nd", "tags": "11100011111001000110111001011001110001011000001100101011000001110010000121212211121221122211111221212111221211112122221122111122221211222222112111111111111111111111", "positions_angstrom": [[3.305, 4.625, 12.463], [3.703, 3.338, 11.663], [6.334, 7.475, 9.464], [1.159, 3.825, 6.271], [6.919, 7.622, 6.287], [6.469, 1.469, 6.508], [10.028, 4.19, 10.213], [8.76, 3.606, 11.068], [7.61, 10.53, 14.81], [7.606, 0.582, 11.484], [2.21, 1.148, 16.262], [8.874, 3.632, 6.596], [10.361, 4.846, 8.772], [2.503, 0.611, 13.536], [3.841, 4.795, 6.075], [1.033, 4.197, 7.858], [7.846, 0.888, 7.186], [7.118, 1.319, 10.089], [4.714, 10.077, 10.135], [4.77, 3.497, 5.676], [7.646, 6.329, 11.976], [9.885, 0.798, 10.365], [1.722, 6.47, 13.766], [8.081, 8.376, 7.17], [1.217, 0.791, 8.508], [8.026, 4.73, 11.934], [1.856, 8.238, 7.689], [0.311, 7.96, 16.126], [0.563, 10.443, 9.716], [8.982, 2.022, 6.89], [10.392, 9.069, 9.14], [5.489, 4.33, 14.555], [5.522, 8.688, 10.204], [8.935, 7.266, 11.855], [2.26, 1.358, 7.405], [3.602, 4.779, 7.674], [3.718, 9.927, 8.898], [9.209, 0.911, 11.822], [2.317, 4.683, 5.482], [7.609, 2.859, 10.176], [4.694, 2.975, 14.246], [7.567, 8.204, 8.73], [1.594, 2.268, 6.256], [10.159, 4.002, 5.645], [4.715, 6.122, 5.753], [6.066, 3.047, 6.559], [6.814, 6.38, 13.368], [5.547, 0.957, 9.98], [0.318, 7.854, 8.164], [0.245, 6.421, 8.938], [1.574, 10.214, 10.988], [8.157, 9.908, 6.629], [5.15, 1.694, 15.109], [4.162, 3.597, 8.616], [9.297, 2.516, 12.131], [2.058, 1.656, 14.759], [7.372, 3.883, 6.035], [3.384, 2.216, 8.217], [7.768, 0.681, 8.771], [3.17, 9.232, 7.522], [5.41, 7.195, 6.763], [4.2, 3.813, 10.188], [6.693, 6.494, 10.662], [2.592, 0.59, 11.91], [5.585, 6.609, 8.278], [2.811, 0.039, 6.629], [4.014, 10.283, 11.605], [9.612, 7.793, 7.043], [8.996, 4.578, 7.919], [4.389, 8.449, 6.831], [5.712, 3.369, 8.131], [0.608, 2.299, 14.474], [4.053, 0.149, 23.97], [4.093, 6.255, 16.012], [5.525, 0.15, 22.585], [2.694, 10.554, 20.314], [2.76, 8.906, 24.342], [8.045, 7.148, 22.39], [7.172, 10.485, 18.614], [6.74, 8.954, 20.74], [7.669, 4.804, 14.633], [8.048, 3.649, 22.392], [9.518, 6.622, 19.162], [4.053, 3.65, 23.972], [6.637, 5.402, 22.876], [1.71, 7.208, 18.74], [0.556, 1.662, 17.911], [5.52, 7.15, 22.583], [-0.046, 1.899, 24.393], [-0.047, 8.901, 24.395], [5.427, 9.236, 19.113], [9.715, 1.304, 19.358], [9.195, 1.338, 14.75], [9.703, 0.857, 16.566], [3.989, 5.255, 19.767], [2.799, 0.15, 22.384], [5.201, 8.898, 24.398], [1.527, 8.854, 20.802], [9.305, 3.649, 23.973], [5.139, 9.783, 17.022], [1.386, 5.404, 22.871], [1.889, 1.896, 20.792], [1.569, 5.343, 20.725], [4.002, 8.874, 20.532], [1.39, 1.901, 22.869], [0.269, 7.153, 22.58], [4.626, 8.605, 14.357], [6.64, 1.9, 22.878], [6.936, 1.809, 20.767], [1.766, 8.572, 15.961], [9.436, 5.182, 17.721], [6.972, 3.632, 19.991], [5.525, 3.65, 22.586], [4.27, 7.628, 18.44], [1.389, 8.902, 22.868], [0.274, 0.151, 22.579], [-0.049, 5.401, 24.395], [5.198, 5.401, 24.398], [6.825, 5.561, 20.623], [2.632, 3.803, 20.223], [9.303, 7.15, 23.972], [8.051, 0.144, 22.392], [6.914, 7.655, 18.444], [9.229, 8.975, 20.249], [7.761, 5.408, 16.526], [8.265, 0.303, 20.238], [2.797, 3.652, 22.388], [9.308, 0.147, 23.972], [8.011, 5.402, 24.346], [8.014, 1.902, 24.347], [0.371, 8.545, 19.149], [2.757, 5.406, 24.342], [1.431, 10.378, 18.698], [8.032, 2.902, 14.727], [6.638, 8.9, 22.876], [2.793, 7.159, 22.386], [0.272, 3.652, 22.58], [2.761, 1.903, 24.341], [4.05, 7.152, 23.971], [5.201, 1.9, 24.398], [3.028, 7.064, 20.154], [5.669, 3.456, 18.493], [8.011, 8.899, 24.348], [7.934, 7.304, 20.208], [2.616, 2.12, 11.376], [4.367, 0.562, 19.344], [7.883, 9.414, 16.767], [9.77, 0.188, 13.09], [0.234, 6.343, 16.474], [9.988, 8.696, 17.346], [4.336, 1.71, 17.442], [10.329, 7.09, 13.328], [8.512, 3.958, 18.952], [4.176, 6.384, 13.773], [9.78, 8.274, 14.904], [9.546, 5.25, 14.163], [2.4, 2.825, 18.435], [3.722, 8.349, 16.378], [5.642, 10.424, 13.75], [3.063, 3.027, 14.654], [0.104, 3.65, 17.13], [4.821, 2.531, 12.641], [1.094, 4.658, 15.094], [5.451, 5.756, 17.817]]}, "notes_on_the_results": {"known_limit": "Where our DFT code holds a lanthanide's 4f shell in the core, it uses pslibrary's PAW files with an added f projector. That projector was set by agreement with VASP, so a repeat in VASP isn't wholly independent. "}, "run_times": ["melt and quench of 2 cells with the learned potential PET-MAD, 64 runs (164 atoms): 2,383 to 6,488 s each on 4 vCPUs (AMD EPYC, Intel Xeon).", "r²SCAN relaxation in our DFT code, 128 runs (164 atoms): 178 to 1,226 s each on 16 vCPUs (AMD EPYC, Intel Xeon).", "HSE06 single point in our DFT code, 4 runs (164 atoms): 500 to 1,017 s each on 16 vCPUs (AMD EPYC, Intel Xeon)."]}